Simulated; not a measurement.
{"formula": "CuFe2S3", "space_group": "Pnma", "property": "the thermal expansion, the Grüneisen parameter, and the volume and bulk modulus when warm", "method": {"name": "quasi-harmonic phonons, starting from the crystal as relaxed in r²SCAN", "program": "The DFT code; the learned potential PET-OMat", "settings": {"functional": "r2SCAN", "axes": false}, "run_in": "r²SCAN", "by_quantity": ["bulk modulus: r²SCAN, Reuss's bound at 300 K", "Grüneisen parameter: r²SCAN, quasi-harmonic to first order, at 300 K", "heat capacity: r²SCAN, quasi-harmonic to first order, at constant pressure, with the electrons' part, if any, at 300 K", "linear thermal expansion: r²SCAN, quasi-harmonic to first order, at 300 K; a mean over directions", "mean linear thermal expansion: r²SCAN, quasi-harmonic to first order; a mean over directions"], "in_general": "Phonons at a few wavevectors are calculated with the crystal pulled and pushed, after relaxing it in the chosen functional. Grüneisen's relation gives the expansion, at the volume of 0 K. Further anharmonicity and magnetic disorder are left out. For 50 simple crystals at 300 K, PBEsol and r²SCAN were typically 5–10% off measurement, and one time in ten a quarter off (Adachi, 2009; Corruccini and Gniewek, 1961; others). The DFT code gives the forces and stresses. Our own scripts take the compliance and the phonons by finite differences, and sum over the modes. Learned potentials, on structures that they relaxed, usually guide the choice of wavevectors and swelling.", "caveats": ["Learned potentials only chose its wavevectors and screened its stability.", "This first-order formula was chosen here over the full quasi-harmonic one because it matched measured expansions better, and this crystal may have been among those compared."]}, "values": {"mean_linear_thermal_expansion_at_300_K_by_r²SCAN_in_10⁻⁶/K": 7.2, "mean_linear_thermal_expansion_from_300_to_1000_K_by_r²SCAN_in_10⁻⁶/K": 8.2, "mean_Grüneisen_parameter_at_300_K_by_r²SCAN": 0.74, "thermal_pressure_coefficient_at_300_K_by_r²SCAN_in_MPa/K": 1.49, "Reuss_bulk_modulus_at_300_K_by_r²SCAN_in_GPa": "68.3 (and 70.3 at 0 K without vibrations)", "heat_capacity_at_constant_pressure_at_300_K_by_r²SCAN_in_J/(K·mol_of_atoms)": 22.5, "volume_at_300_K_with_vibrations_by_r²SCAN_in_Å³_per_atom": "18.55 (and 18.38 without them)", "mean_linear_thermal_expansion_at_300_K_in_the_full_quasi-harmonic_approximation_by_r²SCAN_in_10⁻⁶/K": 7.4, "share_of_the_positive_part_of_the_expansion_at_300_K_that_modes_with_a_negative_Grüneisen_parameter_cancel_by_r²SCAN_in_%": 16}, "structure": {"cell": {"a": 6.224, "b": 11.027, "c": 6.426}, "sites": [["Cu", "4c", 0.1194, 0.25, 0.0812], ["Fe", "8d", 0.1326, 0.0858, 0.5829], ["S", "4c", 0.2548, 0.25, 0.4103], ["S", "8d", 0.2357, 0.5857, 0.4104]], "relaxed_in": "r²SCAN", "starting_structure": "a measured one from the Crystallography Open Database"}, "notes_on_the_results": {"notes": ["Thermal expansion, quasi-harmonic to first order, in the DFT code with r²SCAN. The phonons are frozen waves at 4 special wavevectors, in supercells of up to 48 atoms, with the crystal pulled and pushed by up to 0.8%. As a check, a set that samples the zone more coarsely (one special wavevector, in a supercell of 48 atoms) gives a mean coefficient of 7.2 × 10⁻⁶/K and a mean Grüneisen parameter of 0.74. Both sets were chosen by the learned potential PET-OMat, which gives −3.3 × 10⁻⁶/K for the mean coefficient, on a structure that the potential relaxed and DFT didn't.", "At 300 K the mean linear coefficient is 7.2 × 10⁻⁶/K. The mean coefficient is 2.2 at 100 K, 5.9 at 200 K, 7.8 at 400 K, 8.1 at 500 K, 8.3 at 700 K, 8.5 at 1000 K and 8.5 at 1300 K, and averages 8.2 from 300 to 1000 K. The modes and the stiffness are kept as at 0 K, so a real crystal's coefficient usually rises further when hot.", "At 300 K the coefficient is the mean Grüneisen parameter, 0.74, times the heat capacity, 2.01 J/(K cm³), over three times the bulk modulus, 69.0 GPa by Reuss's bound, all at the volume that zero-point motion gives at 0 K. The first two multiply to the thermal pressure coefficient, by which the pressure rises at fixed volume: 1.49 MPa/K. The full quasi-harmonic approximation, which lets the crystal soften as it swells and here, as a simplification, takes each frequency as a straight line in the strain, gives 7.4 × 10⁻⁶/K, and in insulators tends to overshoot.", "The lowest third of the modes, at 88 cm⁻¹ on average and with 40% of their kinetic energy on Fe, have a Grüneisen parameter of −0.34, and add −1.2 × 10⁻⁶/K to the mean coefficient. For the middle third (221 cm⁻¹, 50% on S) those are 1.41 and 4.6, and for the highest (343 cm⁻¹, 72% on S) 1.32 and 3.8. In the coarser set of wavevectors the parameters differ from these by up to 0.02, and the frequencies by up to 1%. Modes with a negative Grüneisen parameter cancel 16% of what the rest adds. In the coarser set that share is 16%.", "Zero-point motion changes the static crystal's volume by +0.57%, and warming to 300 K by a further +0.34%, which makes 18.55 Å³ per atom. That takes the bulk modulus from the static crystal's 70.3 GPa to 68.3. The heat capacity at 300 K is 22.4 J/(K·mol of atoms) at constant volume, and 22.5 at constant pressure.", "The calculated modes' frequencies follow, in cm⁻¹ at the volume of 0 K, with each one's Grüneisen parameter under an even pressure in brackets. At q = (0, 1/2, 0), which stands for 25.0% of the zone: 2 × 32 (−0.31), 2 × 38 (−0.44), 2 × 73 (0.81), 2 × 77 (−1.20), 2 × 79 (−0.79), 2 × 86 (−0.38), 2 × 91 (0.31), 2 × 98 (−0.52), 2 × 104 (0.12), 2 × 106 (0.17), 2 × 110 (−0.25), 2 × 117 (−1.10), 2 × 130 (1.01), 2 × 161 (0.97), 2 × 170 (1.37), 2 × 175 (1.42), 2 × 186 (1.51), 2 × 195 (1.88), 2 × 251 (0.68), 2 × 253 (1.00), 2 × 271 (1.72), 2 × 280 (1.96), 2 × 283 (1.63), 2 × 293 (1.11), 2 × 300 (1.16), 2 × 304 (1.43), 2 × 306 (1.42), 2 × 315 (1.50), 2 × 331 (1.36), 2 × 335 (1.32), 2 × 345 (1.26), 2 × 369 (1.23), 2 × 374 (1.35), 2 × 379 (1.28), 2 × 380 (1.37), 2 × 394 (1.37). At q = (0, 1/2, 1/2), which stands for 25.0% of the zone: 2 × 62 (−0.73), 2 × 62 (−0.98), 2 × 69 (−0.51), 2 × 71 (−0.45), 2 × 77 (0.11), 2 × 83 (−0.77), 2 × 94 (−0.05), 2 × 104 (0.31), 2 × 105 (−0.68), 2 × 108 (0.02), 2 × 113 (−0.66), 2 × 121 (0.07), 2 × 134 (1.24), 2 × 139 (1.15), 2 × 175 (1.29), 2 × 179 (1.29), 2 × 184 (1.50), 2 × 190 (1.84), 2 × 250 (1.05), 2 × 254 (0.83), 2 × 277 (1.87), 2 × 278 (1.59), 2 × 280 (1.66), 2 × 293 (1.15), 2 × 295 (1.45), 2 × 298 (1.14), 2 × 306 (1.51), 2 × 309 (1.44), 2 × 340 (1.41), 2 × 341 (1.27), 2 × 351 (1.21), 2 × 356 (1.37), 2 × 378 (1.29), 2 × 380 (1.36), 2 × 387 (1.36), 2 × 388 (1.22). At q = (1/2, 1/2, 0), which stands for 25.0% of the zone: 4 × 63 (−0.79), 4 × 71 (−0.49), 4 × 81 (−0.48), 4 × 102 (0.26), 4 × 106 (−0.09), 4 × 114 (−0.46), 4 × 137 (1.31), 4 × 181 (1.55), 4 × 191 (1.61), 4 × 254 (0.89), 4 × 278 (1.87), 4 × 288 (1.57), 4 × 294 (0.99), 4 × 310 (1.48), 4 × 334 (1.30), 4 × 352 (1.35), 4 × 378 (1.28), 4 × 387 (1.30). At q = (1/2, 1/2, 1/2), which stands for 25.0% of the zone: 4 × 73 (−0.98), 4 × 82 (−0.05), 4 × 84 (−0.24), 4 × 86 (−0.23), 4 × 102 (−0.41), 4 × 116 (−0.21), 4 × 158 (1.49), 4 × 172 (1.43), 4 × 185 (1.61), 4 × 254 (0.89), 4 × 279 (2.00), 4 × 288 (1.34), 4 × 294 (1.23), 4 × 302 (1.38), 4 × 341 (1.32), 4 × 351 (1.33), 4 × 376 (1.36), 4 × 389 (1.22). Here q is in the reciprocal axes of the conventional cell.", "In DFT the crystal is stable at the wavevectors that were calculated, near the volume that zero-point motion gives it, and hasn't been tested elsewhere. It is stable throughout the zone in the learned potential PET-OMat, on a structure that the potential relaxed and DFT didn't. Left out are defects, melting and other changes of phase, and any anharmonicity beyond the modes' shift with strain. The spins keep their order at 0 K, so what its loss does to the volume, which makes Invar and other magnets shrink, is left out too."]}, "run_times": {"this_calculation": ["The learned potential PET-OMat, relaxation, and quasi-harmonic phonons in supercells (24-atom unit cell): 1.8 min on 4 vCPUs (AMD EPYC).", "r²SCAN single point, 122 runs (spin-polarised): from 24 s (24 atoms, 120 k-points) to 11 min (48 atoms, 60 k-points, 532 eV cutoff) on 16 vCPUs, summing to 8.4 h.", "Together these used 135 vCPU-hours."]}}